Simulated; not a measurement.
{"formula": "Li2Ga2Te3Se", "space_group": "C2", "property": "effective masses", "method": {"name": "r²SCAN+rVV10 without spin–orbit coupling or phonons, as the bare bands' conductivity masses, averaged over each edge's carriers at 300 K", "program": "The DFT code and BoltzTraP2 26.3.1", "known_error": "In our tests against HSE06 with spin–orbit coupling, r²SCAN's mean masses were 8% off for the electrons of 12 semiconductors and 13% off for the holes of nine, which were mostly too light."}, "notes": ["A carrier's mass is the harmonic mean over directions.", "The distance to the next band is the least at one k-point, among the states within 0.1 eV of the edge.", "Spin–orbit coupling on its heavy atoms can change the masses markedly.", "Coordinates of k are in the reciprocal axes of the conventional cell.", "The remaining notes are on the crystal's structure and ground state.", "The gap in r²SCAN+rVV10 is typically 20 to 30% too narrow, by our tests.", "With spin–orbit coupling a gap in r²SCAN+rVV10 is usually too narrow, so it needn't be nearer the real one than the gap without."], "caution": "Some of these results are doubtful; see the notes after them.", "values": {"electron_mass_mₑ": 0.56, "electron_masses_by_direction_mₑ": {"at 15° from [10−1]": 0.38, "at 27° from [101]": 0.69, "along b": 0.78}, "electron_density_of_states_mass_mₑ": 0.92, "effective_density_of_conduction_states_at_300_K_per_cm3": 2.2e+19, "conduction_bottom_at": "zone-boundary point k = (1, 0, 0)", "distance_to_the_next_conduction_band_eV": 0.06, "hole_mass_mₑ": 0.55, "hole_masses_by_direction_mₑ": {"at 15° from a": 0.24, "along b": 0.97, "at 15° from the normal to the ab plane": 3.3}, "hole_density_of_states_mass_mₑ": 0.81, "effective_density_of_valence_states_at_300_K_per_cm3": 1.8e+19, "valence_top_at": "Γ", "distance_to_the_next_valence_band_eV": 0.17}, "structure": {"cell": {"a": 12.929, "b": 6.269, "c": 6.158, "beta": 117.24}, "sites": [["Li", "4c", 0.1136, 0, 0.8467], ["Ga", "4c", 0.1227, 0.5284, 0.3822], ["Te", "2a", 0, 0.2904, 0], ["Te", "4c", 0.2494, 0.2726, 0.7417], ["Se", "2b", 0, 0.7437, 0.5]], "relaxed_in": "r²SCAN+rVV10", "starting_structure": "a calculated one from the Open Quantum Materials Database"}, "ground_state": {"method": "r²SCAN+rVV10", "program": "dft", "energy_above_hull_meV_per_atom": 6, "magnetic_order": "none"}, "notes_on_the_results": {"notes": ["HSE06 puts the conduction bottom at zone-boundary point k = (0.5, 0.5, −0.5), so the electrons' masses may differ from these."]}, "run_times": {"this_property": ["r²SCAN+rVV10 single point with band energies, 5 runs (8 atoms, 48 k-points): from 5 s (bands at 72 k-points) to 15 s (bands at 320 k-points) on 16 vCPUs, summing to 53 s.", "r²SCAN+rVV10 single point with band energies (8 atoms, 48 k-points, bands at 36 k-points): 9 s on 4 vCPUs (AMD EPYC).", "BoltzTraP2, band interpolation and Boltzmann transport (8 atoms, 5 bands, 609 irreducible k-points): 26 s on 4 vCPUs (AMD EPYC).", "Together these used 16 vCPU-minutes."]}}